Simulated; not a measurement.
{"formula": "Ag2AuSnS4", "space_group": "I-42m", "property": "Mössbauer parameters", "of": {"nucleus": "197Au"}, "method": {"name": "r²SCAN", "program": "dft", "known_error": "Those of linear gold(I) were 11 to 38% too small, and those of square-planar gold(III) up to 1.9 mm/s off, most of all where the measured one is near zero."}, "notes": ["Spin–orbit coupling is left out, which can move the gradients at and beside Au and Sn. In our tests it moved some heavy elements' by next to nothing, and Bi's in Bi₂Se₃ by over half.", "The line was fitted to shifts from −1.47 to +2.45 mm/s, so one outside that range may be further off."], "values": {"sites": {"Au": {"isomer_shift_mm_per_s": null, "quadrupole_splitting_mm_per_s": 0.74, "Vzz_1e21_V_per_m2": 6.99, "asymmetry": 0, "Vzz_axis": "along c"}}}, "structure": {"cell": {"a": 5.736, "c": 11.495}, "sites": [["Ag", "4d", 0, 0.5, 0.25], ["Au", "2a", 0, 0, 0], ["Sn", "2b", 0, 0, 0.5], ["S", "8i", 0.2464, 0.2464, 0.3794]], "relaxed_in": "r²SCAN", "starting_structure": "a calculated one from the Alexandria database"}, "ground_state": {"method": "r²SCAN", "program": "dft", "energy_above_hull_meV_per_atom": 102, "magnetic_order": "none"}, "notes_on_the_results": {"notes": ["The parameters are for atoms at rest. Velocities are for the γ ray of 77.3 keV. The splitting has the sign of eQVzz, for the ground level's tabulated quadrupole moment Q of +547 mb (Stone, IAEA, INDC(NDS)-0833, 2021).", "At Au the isomer shift comes out as −1.94 mm/s.", "By Löwdin's projections in the DFT code, Au's d orbitals hold 9.67 electrons, and dxy + dx²−y² − (dxz + dyz)/2 − dz² is −0.03, with z along the axis of Vzz. These counts move charge from anions to cations, so they compare only between sites with like neighbours, and to about 0.03 electron. A positive imbalance makes Vzz more positive, but uneven p orbitals, which aren't counted, often outweigh it.", "The isomer shift is against a source in Pt, from the density at the nucleus by a straight line that is fitted to the measured shifts of 12 sites. It misses those by nearly a fifth of their range, so the shift isn't given as a value."]}, "run_times": {"this_property": ["r²SCAN single point with electric field gradients (8 atoms, 2,000 k-points): 61 s on 4 vCPUs (Intel Xeon).", "r²SCAN single point with electric field gradients on a coarser k-mesh as a check (8 atoms, 972 k-points): 39 s on 4 vCPUs (Intel Xeon).", "r²SCAN single point (8 atoms, 432 k-points): 37 s on 4 vCPUs (Intel Xeon).", "Together these used 9.1 vCPU-minutes."]}}